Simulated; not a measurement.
{"formula": "Cs2HI", "space_group": "R-3m", "property": "band gap", "method": {"name": "HSE06, without phonons or spin–orbit coupling, but for the values that name the coupling", "program": "dft", "known_error": "In our tests on 150 semiconductors to which it gave 1 to 4 eV, HSE06 missed the measured gap by 0.3 eV on average, and was up to about 1 eV too narrow in ionic ones."}, "notes": ["The change that spin–orbit coupling makes to the gap is from HSE06 made self-consistent with it.", "Coordinates of k are in the reciprocal axes of the conventional cell."], "values": {"band_gap_eV": 3.96, "gap_type": "indirect", "valence_top_at": "zone-boundary point k = (0.5, 0, 0.5)", "conduction_bottom_at": "zone-boundary point k = (0, 0, 1.5)", "least_direct_gap_eV": 4.03, "least_direct_gap_at": "zone-boundary point k = (0, 0, 1.5)", "band_gap_with_spin_orbit_eV": 3.95, "least_direct_gap_with_spin_orbit_eV": 3.99}, "structure": {"cell": {"a": 4.915, "c": 24.616}, "sites": [["Cs", "6c", 0, 0, 0.2673], ["H", "3a", 0, 0, 0], ["I", "3b", 0, 0, 0.5]], "relaxed_in": "r²SCAN+rVV10", "starting_structure": "a calculated one from the Alexandria database"}, "ground_state": {"method": "r²SCAN+rVV10", "program": "dft", "energy_above_hull_meV_per_atom": 56, "band_gap_eV": 3.27, "band_gap_with_spin_orbit_eV": 3.26, "magnetic_order": "none"}, "run_times": {"this_property": ["HSE06 single point with band energies, 2 runs (4 atoms): 4 s (25 k-points, bands at 2 k-points) and 10 s (32 k-points, bands at 3 k-points) on 16 vCPUs (Intel Xeon).", "HSE06+SOC single point with band energies (4 atoms, 25 k-points, bands at 2 k-points): 42 s on 16 vCPUs (Intel Xeon).", "Together these used 15 vCPU-minutes."]}}